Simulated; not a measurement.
{"formula": "Tl2NpF6", "space_group": "Cmcm", "property": "magnetic ground state among collinear orders", "method": {"name": "r²SCAN+U (U = 1 eV on Np)", "program": "dft", "known_error": "Our tests don't give its error for the magnetic order of a compound of Np or Pu, and it can choose the wrong order, or give one to a crystal that really has none."}, "notes": ["The moments are spins alone, and a site's is that within a sphere whose radius is about 0.4 of its atom's shortest bond.", "The values with spin–orbit coupling rest on a further run, with no atom moved and the spins started along c. All the others leave it out. A small change in an actinide's spin doesn't show that the coupling matters little.", "The moments on neptunium are the spins alone, without the orbital moment, which opposes the spin and is usually as large or larger. The real moments on neptunium, and their order, may be quite different, or they may vanish.", "With spin–orbit coupling a gap in r²SCAN+U is usually too narrow, so it needn't be nearer the real one than the gap without."], "caution": "Some of these results are doubtful; see the notes after them.", "values": {"magnetic_order": "ferromagnetic", "kind_of_order_is_decided_in_this_method": false, "net_moment_μB_per_formula_unit": 3.0, "magnetisation_T": 0.22, "site_moments_μB": {"Np": 2.61}, "with_spin_orbit": {"sizes_of_spin_moments_μB": {"Np": 2.48}, "net_spin_moment_μB_per_formula_unit": 2.87}, "without_it_on_the_same_k_points": {"sizes_of_spin_moments_μB": {"Np": 2.61}, "net_spin_moment_μB_per_formula_unit": 3.0}, "list_of_orders": [{"order": "spins opposed in none of the Np–Np pairs at 3.95 Å and half at 6.94 Å", "energy_meV_per_magnetic_atom": 0.0}, {"order": "parallel spins", "energy_meV_per_magnetic_atom": 0}, {"order": "spins opposed in none of the Np–Np pairs at 3.95 Å and all at 6.94 Å", "energy_meV_per_magnetic_atom": 0.0}, {"order": "spins opposed in half of the Np–Np pairs at 3.95 Å and none at 6.94 Å", "energy_meV_per_magnetic_atom": 0.1}, {"order": "spins opposed in all of the Np–Np pairs at 3.95 Å and half at 6.94 Å", "energy_meV_per_magnetic_atom": 0.1}]}, "structure": {"cell": {"a": 6.996, "b": 11.983, "c": 7.488}, "sites": [["Tl", "8f", 0, 0.1542, 0.0033], ["Np", "4c", 0, 0.447, 0.25], ["F", "8f", 0, 0.3974, 0.5415], ["F", "8g", 0.1932, 0.2991, 0.25], ["F", "8g", 0.2087, 0.02, 0.25]], "relaxed_in": "r²SCAN+U (U = 1 eV on Np)", "starting_structure": "a calculated one from the Materials Project"}, "ground_state": {"method": "r²SCAN+U", "program": "dft", "energy_above_hull_meV_per_atom": 0}, "notes_on_the_results": {"notes": ["By their coarse meshes of k-points, the list's energies can be several meV off.", "The lowest orders that were compared lie within 1 meV per magnetic atom of each other, so in this method the crystal would order only below about 10 K, if at all, unless other pairs of spins couple more strongly.", "The magnetic order is undecided, since the lowest states are too close to rank with confidence. One of them has opposed spins and no net moment, and the values are for another.", "This is the lowest state found from ten collinear starts. The list's distances and energies, per Np, are from rougher runs with fewer k-points, on the structure relaxed from parallel spins. With the full k-points, and relaxed only where that promised a gain, the best other state lies within 0.1 meV per Np of it. In the rougher runs, an opposed order at +0.2 meV per Np has a gap in r²SCAN+U that is 0.10 eV wider than parallel spins'. The list leaves out further states, from +0.1 up.", "The electrons with a U may settle in several states, and this is the lowest that a search found in this cell."]}}